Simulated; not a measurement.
{"formula": "Ti2CoIr", "space_group": "P4/mmm", "property": "relaxed structure and formation energy", "method": {"name": "r²SCAN", "program": "dft", "known_error": "On magnetic metals in our tests, it missed measured formation enthalpies by 0.08 eV per atom and volumes by 2% on average. Its competing phases and elements may have used any of our builds. Put on one zero, their energies agreed within 0.13 meV per atom in nine of ten, but about one magnetic run in fifty ended in another state."}, "notes": ["A learned potential took the relaxation's first steps, and DFT finished it. No distortion of lower symmetry was looked for, except any that an order of spins or orbitals brings, so the crystal may be unstable against one.", "The values with spin–orbit coupling rest on a further run, with no atom moved and the spins started along c. All the others leave it out.", "The hull is built from a list of measured and predicted phases of these elements, in the same method. Most of those were relaxed by a learned potential and then loosely by DFT, which in a few left the potential's cell as it was.", "In our tests the cohesive energies of 22 transition metals missed by 0.4 eV per atom on average, and a compound carries its elements' errors in proportion.", "The states at the Fermi level are averaged over about 0.1 eV.", "The formation energy is relative to ω-Ti (lower in r²SCAN than its usual form), ferromagnetic fcc Co (lower in r²SCAN than its usual form) and fcc Ir.", "r²SCAN puts the magnetic metals Cr, Fe and Co too low in energy beside many of their compounds, so one that has been made can seem unstable, most of all where that element is among its competing phases. In our tests, the formation energies of CoSb, Co₂P, Zr₂Co, HfCo₂, FeGe, FeSi and Cr₃Si lay about 0.1 to 0.2 eV per atom above measured ones, but those of Pt's alloys with Cr or Fe (CrPt₃, FePt, FePt₃ and Fe₃Pt) lay about as far below.", "r²SCAN can give a metal moments that are too large, or that the real one lacks, and can choose the wrong order."], "structure": {"cell": {"a": 3.002, "c": 6.272}, "sites": [["Ti", "2g", 0, 0, 0.2373], ["Co", "1c", 0.5, 0.5, 0], ["Ir", "1d", 0.5, 0.5, 0.5]], "relaxed_in": "r²SCAN", "before_relaxation": {"source": "a calculated one from the Open Quantum Materials Database", "space_group": "P4/mmm", "cell": {"a": 2.97, "c": 6.376}, "sites": [["Ti", "2g", 0, 0, 0.2353], ["Co", "1c", 0.5, 0.5, 0], ["Ir", "1d", 0.5, 0.5, 0.5]]}}, "values": {"formation_energy_eV_per_atom": -0.707, "energy_above_hull_meV_per_atom": 27, "cohesive_energy_eV_per_atom": 6.01, "band_gap_eV": 0.0, "states_at_fermi_level_per_eV_per_atom": 0.47, "unenhanced_sommerfeld_coefficient_mJ_per_K2_per_mol_of_atoms": 1.1, "density_g_per_cm3": 10.19, "volume_Å3_per_atom": 14.13, "magnetic_order": "antiferromagnetic", "kind_of_order_is_decided_in_this_method": true, "net_moment_μB_per_formula_unit": 0.0, "formation_energy_with_spin_orbit_eV_per_atom": -0.704, "band_gap_with_spin_orbit_eV": 0.0, "states_at_fermi_level_with_spin_orbit_per_eV_per_atom": 0.49, "dimensions_of_bonding": 3, "is_polar": false, "nearest_neighbours_Å": {"Ti–Co": 2.59, "Ti–Ir": 2.69}, "neighbours": {"Ti": "4 Co at 2.59 Å, 4 Ir at 2.69 Å and 6 Ti (1 at 2.98, 4 at 3.00 and 1 at 3.30 Å)", "Co": "8 Ti at 2.59 Å and 4 Co at 3.00 Å", "Ir": "8 Ti at 2.69 Å and 4 Ir at 3.00 Å"}, "shortest_distances_of_other_pairs_Å": {"Co–Ir": 3.14}, "lowest_mixture_of_other_formulas": [{"formula": "TiCo", "space_group": "Pm-3m", "share_of_atoms": 0.5, "formation_energy_eV_per_atom": -0.408, "structure_is_from": "the Materials Project"}, {"formula": "TiIr", "space_group": "Cmmm", "share_of_atoms": 0.5, "formation_energy_eV_per_atom": -0.957, "structure_is_from": "OQMD"}], "energy_above_that_mixture_meV_per_atom": -24}, "notes_on_the_results": {"notes": ["The crystal lies 27 meV per atom above another structure of this formula, one from the Materials Project in space group Fm-3m. That structure has a formation energy of −0.734 eV per atom and 14.2 Å³ per atom, and is listed with 4 atoms in its primitive cell. On its own mesh of k-points, that structure's gap is zero in r²SCAN."]}, "run_times": {"relaxation_and_ground_state": ["The learned potential PET-OMat, first guess at the structure, which DFT may not use (4 atoms): 18 s on 4 vCPUs (Intel Xeon).", "r²SCAN single point, 9 runs: from 7 s (4 atoms, 192 k-points, spin-polarised) to 48 s (16 atoms, 128 k-points, spin-polarised, light settings) on 4 vCPUs (Intel Xeon), summing to 2.7 min.", "r²SCAN single point (8 atoms, 1,936 k-points, spin-polarised): 34 s on 16 vCPUs (Intel Xeon).", "r²SCAN relaxation (4 atoms, 648 k-points, spin-polarised, 6 steps): 18 s on 4 vCPUs (Intel Xeon).", "r²SCAN relaxation, 4 runs (spin-polarised, 5 steps): from 15 s to 22 s (both of those: 8 atoms, 324 k-points) on 16 vCPUs (Intel Xeon), summing to 77 s.", "r²SCAN single point with band energies (8 atoms, 1,936 k-points, bands at 207 k-points, spin-polarised): 28 s on 16 vCPUs (Intel Xeon).", "r²SCAN single point with density of states (8 atoms, 200 k-points, 1,600-point k-mesh for the density of states, spin-polarised): 10 s on 16 vCPUs (Intel Xeon).", "r²SCAN+SOC single point with density of states (8 atoms, 200 k-points, 1,600-point k-mesh for the density of states): 38 s on 16 vCPUs (Intel Xeon).", "Together these used 63 vCPU-minutes."]}}